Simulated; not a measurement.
{"material": "amorphous SiO₂/largely crystalline HfO₂ with an oxide layer of 75% Sc and 25% Al", "family": "dipole layers between amorphous silica and largely crystalline hafnia", "design": {"dopant": "Sc", "codopant": "Al", "share": 25}, "added_cations_1e14_per_cm2": {"Al": 1.81, "Sc": 5.44}, "method": "Learned potentials made this structure. NEP89 quenched the two films, and PET-MAD relaxed them, and then, with every mass set to 25 u, melted the middle of the stack at 5000 K, held it at 3200 K for 4.5 ps, cooled it to 1400 K in 9 ps and then to 100 K, and relaxed it. r²SCAN at 500 eV (PAW, Γ point, dipole correction) then relaxed it for up to 12 steps, towards 0.12 eV/Å. Atoms tagged 0 stayed where the potentials put them, and those tagged 2 moved as one body. The undoped stacks' and crystalline oxides' values were calculated beforehand in the DFT code, with the same PAW files. A threshold shift is the vacuum step of a blank, which is the same stack with a layer of HfO₂, less this stack's.", "check_against_measurements": "This method missed its check: for six elements, differences between mean shifts were 0.32 V off, where 0.25 was allowed and predicting no change gives 0.44. That supports a large change's direction, and not its size. The other quantities are unchecked. Measured with Al alone, in other stacks: +40 mV for each 10¹⁴/cm² (Suarez-Segovia et al., IEEE Electron Device Letters), and +0.12 V for 0.56 nm of its oxide (Zheng et al., IEEE Transactions on Electron Devices, 2022). Measured with Sc alone, in other stacks: −0.05 V for a whole film of its oxide, with fixed charge taken out (Adachi et al., ECS Transactions 11(4), 157, 2007).", "limits": "There is no silicon channel, gate metal or fixed charge, and the layer was put at the interface by hand. The potentials have no explicit long-range electrostatics. PET-MAD's energies favour large dipoles more than r²SCAN's do, so it probably exaggerates differences between layers. The slab's free faces can set its gap. The melt's height is fixed by an assumed volume for each oxide, which the added thickness mostly repeats.", "note": "This is one small glass. Its step scatters from glass to glass by 0.6 to 1.2 V, depending on the layer, so only the mean of many is a prediction. A state's shares are as the DFT code divides it among the atoms, and another division would give other shares.", "zero_of_the_shifts": "The blank only adds HfO₂ to HfO₂, which should shift nothing, yet its vacuum step lies 0.26 ± 0.05 V from that of the stack with no layer, for an unknown cause. So the zero of these shifts is unsure by about that much, and those from the blank were mostly more negative than the measured ones. This layer's mean shift is negative from the blank and positive from the stack with no layer, so the calculation doesn't show which way it moves a threshold.", "threshold_shift_of_all_cells_V": {"mean": -0.063, "standard_error": 0.067, "cells": 127, "mean_from_the_stack_with_no_layer": 0.198}, "r2SCAN": {"vacuum_step_hafnia_less_silica_eV": -0.886, "slab_gap_eV": 3.794, "highest_filled_state_shares": {"O": 0.95, "Si": 0.0, "Hf": 0.04, "Sc": 0.0, "Al": 0.0}, "lowest_empty_state_shares": {"O": 0.28, "Si": 0.01, "Hf": 0.13, "Sc": 0.58, "Al": 0.0}, "threshold_shift_V": 0.119, "largest_force_left_eV_per_angstrom": 0.521, "dopants": {"Al": {"effective_coordination_number": 4.32, "oxygen_bond_angstrom": 1.791, "share_of_its_oxygens_on_Si": 0.25, "share_of_its_oxygens_on_Hf": 0.75}, "Sc": {"effective_coordination_number": 4.64, "oxygen_bond_angstrom": 2.074, "share_of_its_oxygens_on_Si": 0.43, "share_of_its_oxygens_on_Hf": 0.61}}, "Si_O_Si_bridges": 42, "oxygens_on_one_Si": 12, "O_O_bonds": 0}, "structure_from_the_learned_potentials": {"cell_angstrom": [10.5, 10.5, 29.0], "elements": "O Si Si O O Si Si O O Si O O O O O O Si Si O O O O O Si O O O O O Si O O Si Si Si O O O O O Si O Si O O Si O Si O O O O O O Si Si Si O Si O Si O O O O O Si Si Si O O O O O Hf O O O O O Hf O Hf O Hf O O O O Hf O O O O O Hf O Hf Hf O Hf O O Hf Hf O O O O Hf O O Hf O O Hf Hf O Hf Hf O Hf Hf O O O Hf O O O O Hf O Hf O O Hf Hf O O O O O O O Sc O O O O O Sc Sc Sc O O O Al Sc Al Sc O O O", "tags": "10001001011011011111001100001111101001110010110010011001110010110010011122221221212122121122222112222121121211221221121211111121211221122211111111111111111111111111", "positions_angstrom": [[3.761, 1.852, 10.065], [0.858, 0.258, 6.756], [0.683, 7.931, 6.408], [0.767, 7.976, 8.039], [5.313, 3.48, 11.534], [5.648, 7.048, 6.663], [1.409, 3.101, 6.821], [6.201, 1.873, 15.612], [6.904, 7.275, 5.611], [2.696, 8.027, 11.341], [6.843, 3.521, 13.688], [8.52, 2.298, 8.284], [2.636, 6.516, 10.744], [4.237, 8.618, 11.402], [2.857, 6.079, 8.128], [0.662, 0.338, 12.005], [5.464, 4.034, 13.036], [5.135, 1.976, 10.954], [10.392, 5.112, 11.287], [2.089, 8.937, 10.177], [10.346, 3.455, 6.563], [1.143, 9.414, 5.874], [10.401, 3.643, 15.735], [9.866, 9.958, 11.637], [4.306, 6.373, 6.007], [8.108, 4.556, 7.062], [7.948, 8.412, 7.695], [8.141, 2.042, 5.811], [9.866, 8.936, 12.962], [7.686, 2.654, 9.653], [8.659, 3.314, 10.785], [4.979, 6.646, 9.853], [6.894, 6.562, 12.854], [8.178, 8.204, 6.074], [5.466, 7.99, 10.575], [1.36, 10.481, 8.279], [1.685, 6.778, 5.88], [3.619, 4.294, 9.644], [6.222, 9.164, 9.702], [10.298, 6.24, 14.492], [8.206, 0.493, 6.364], [6.148, 6.028, 7.811], [10.271, 2.492, 14.591], [6.993, 0.261, 7.459], [4.239, 3.327, 13.863], [7.384, 2.844, 15.074], [1.627, 2.932, 8.408], [8.802, 3.104, 6.887], [10.076, 9.35, 10.091], [5.395, 8.51, 7.392], [6.852, 3.969, 9.313], [8.362, 0.07, 11.704], [5.525, 5.672, 13.03], [9.749, 0.4, 6.878], [2.838, 5.842, 6.534], [2.618, 3.017, 9.75], [8.847, 4.961, 10.883], [7.958, 5.644, 12.062], [6.639, 9.308, 8.127], [1.596, 1.596, 6.188], [0.892, 4.107, 12.12], [2.412, 4.269, 6.248], [6.569, 7.829, 11.789], [6.527, 1.606, 10.13], [9.667, 7.594, 5.885], [8.064, 9.692, 5.369], [3.535, 5.879, 9.577], [0.899, 9.18, 9.129], [7.376, 5.182, 8.379], [8.481, 5.769, 9.466], [1.898, 5.054, 12.946], [1.673, 3.182, 11.034], [4.642, 6.578, 21.819], [4.312, 8.327, 23.63], [3.164, 10.078, 23.204], [7.121, 4.828, 23.584], [8.961, 2.728, 18.556], [9.565, 8.331, 23.627], [7.164, 10.081, 21.624], [3.696, 2.175, 19.161], [0.5, 1.328, 22.098], [8.287, 7.988, 19.159], [5.756, 4.827, 22.106], [6.346, 1.291, 19.807], [3.166, 3.077, 23.202], [1.869, 4.833, 23.58], [3.067, 8.135, 19.826], [7.17, 6.572, 21.622], [6.014, 3.185, 17.97], [7.141, 9.91, 19.349], [4.64, 3.078, 21.811], [4.638, 10.08, 21.82], [9.891, 6.581, 21.814], [1.867, 1.328, 23.57], [9.564, 4.833, 23.631], [2.174, 9.803, 19.509], [10.428, 6.369, 17.928], [8.42, 6.578, 23.207], [5.755, 1.33, 22.109], [9.562, 1.324, 23.626], [8.418, 3.079, 23.212], [6.187, 10.156, 17.562], [1.914, 3.082, 21.618], [3.937, 6.309, 17.083], [4.843, 1.482, 17.725], [7.17, 3.078, 21.626], [3.451, 10.338, 17.94], [9.89, 3.082, 21.822], [0.983, 1.272, 19.916], [2.152, 3.339, 19.469], [9.884, 10.078, 21.809], [7.123, 8.328, 23.576], [9.792, 4.376, 17.468], [1.914, 10.075, 21.617], [1.919, 6.577, 21.618], [7.237, 3.18, 19.514], [6.886, 6.603, 19.511], [4.309, 1.332, 23.63], [1.651, 6.506, 14.242], [3.166, 6.577, 23.205], [2.31, 7.474, 17.473], [2.666, 9.234, 16.39], [1.71, 6.635, 19.37], [5.907, 6.426, 17.74], [0.804, 4.875, 20.043], [0.927, 9.878, 17.734], [0.505, 4.832, 22.103], [7.373, 7.32, 14.188], [1.871, 8.33, 23.574], [0.9, 3.117, 17.978], [0.539, 8.386, 19.847], [8.418, 10.077, 23.206], [7.12, 1.332, 23.585], [9.827, 8.422, 17.979], [5.937, 8.351, 19.996], [4.311, 4.824, 23.625], [0.504, 8.332, 22.099], [5.752, 8.329, 22.106], [3.729, 2.242, 16.217], [4.418, 8.092, 16.089], [6.063, 4.801, 20.093], [1.106, 8.516, 15.2], [0.626, 1.154, 14.862], [2.731, 5.36, 15.599], [3.156, 10.362, 14.741], [4.685, 1.131, 14.406], [6.146, 9.986, 14.329], [3.066, 5.18, 18.675], [8.982, 10.345, 18.66], [5.063, 4.807, 16.124], [7.943, 5.04, 18.433], [1.247, 10.113, 13.742], [6.67, 10.04, 12.412], [10.39, 1.259, 18.271], [8.573, 8.533, 16.356], [8.699, 2.009, 14.672], [5.172, 0.962, 12.256], [3.747, 3.848, 15.48], [9.361, 7.903, 14.58], [6.52, 4.73, 17.149], [6.413, 8.845, 15.924], [2.102, 8.047, 12.826], [0.081, 3.157, 13.14], [7.806, 4.068, 16.105]]}, "structure_after_r2SCAN": {"cell_angstrom": [10.5, 10.5, 29.0], "elements": "O Si Si O O Si Si O O Si O O O O O O Si Si O O O O O Si O O O O O Si O O Si Si Si O O O O O Si O Si O O Si O Si O O O O O O Si Si Si O Si O Si O O O O O Si Si Si O O O O O Hf O O O O O Hf O Hf O Hf O O O O Hf O O O O O Hf O Hf Hf O Hf O O Hf Hf O O O O Hf O O Hf O O Hf Hf O Hf Hf O Hf Hf O O O Hf O O O O Hf O Hf O O Hf Hf O O O O O O O Sc O O O O O Sc Sc Sc O O O Al Sc Al Sc O O O", "tags": "10001001011011011111001100001111101001110010110010011001110010110010011122221221212122121122222112222121121211221221121211111121211221122211111111111111111111111111", "positions_angstrom": [[3.772, 1.756, 9.815], [0.858, 0.258, 6.756], [0.683, 7.931, 6.408], [0.767, 7.976, 8.039], [5.166, 3.409, 11.282], [5.648, 7.048, 6.663], [1.409, 3.101, 6.821], [6.444, 1.755, 15.33], [6.904, 7.275, 5.611], [2.712, 7.968, 11.341], [6.866, 3.017, 13.135], [8.52, 2.298, 8.284], [2.65, 6.466, 10.721], [4.268, 8.53, 11.36], [2.857, 6.079, 8.128], [0.624, 0.351, 12.032], [5.54, 3.841, 12.775], [5.103, 1.885, 10.754], [10.533, 4.996, 11.218], [2.061, 8.896, 10.209], [10.346, 3.455, 6.563], [1.143, 9.414, 5.874], [10.445, 3.483, 15.788], [9.873, 9.938, 11.587], [4.306, 6.373, 6.007], [8.108, 4.556, 7.062], [7.948, 8.412, 7.695], [8.141, 2.042, 5.811], [9.924, 8.806, 12.788], [7.696, 2.652, 9.643], [8.701, 3.274, 10.757], [4.996, 6.55, 9.83], [6.996, 6.445, 12.762], [8.178, 8.204, 6.074], [5.485, 7.886, 10.54], [1.36, 10.481, 8.279], [1.685, 6.778, 5.88], [3.644, 4.248, 9.505], [6.23, 9.118, 9.708], [10.547, 6.058, 14.608], [8.206, 0.493, 6.364], [6.148, 6.028, 7.811], [10.42, 2.419, 14.573], [6.993, 0.261, 7.459], [4.342, 3.242, 13.69], [7.542, 2.711, 14.595], [1.627, 2.932, 8.408], [8.802, 3.104, 6.887], [10.069, 9.378, 10.035], [5.395, 8.51, 7.392], [6.852, 3.969, 9.313], [8.387, 0.068, 11.612], [5.703, 5.462, 12.897], [9.749, 0.4, 6.878], [2.838, 5.842, 6.534], [2.667, 2.972, 9.679], [8.976, 4.901, 10.842], [8.185, 5.611, 12.075], [6.639, 9.308, 8.127], [1.596, 1.596, 6.188], [1.083, 4.097, 12.119], [2.412, 4.269, 6.248], [6.62, 7.682, 11.698], [6.547, 1.554, 10.021], [9.667, 7.594, 5.885], [8.064, 9.692, 5.369], [3.539, 5.825, 9.553], [0.899, 9.18, 9.129], [7.376, 5.182, 8.379], [8.529, 5.724, 9.454], [2.042, 5.122, 12.903], [1.862, 3.143, 11.052], [5.282, 6.665, 21.288], [4.952, 8.415, 23.099], [3.804, 10.165, 22.673], [7.761, 4.915, 23.053], [9.779, 2.868, 18.46], [10.205, 8.418, 23.096], [7.804, 10.169, 21.093], [4.297, 1.997, 18.811], [1.14, 1.416, 21.567], [8.979, 8.114, 18.669], [6.397, 4.915, 21.574], [7.008, 1.36, 19.292], [3.807, 3.165, 22.671], [2.509, 4.921, 23.049], [3.681, 8.228, 19.139], [7.81, 6.659, 21.091], [6.656, 3.203, 17.494], [7.87, 9.966, 18.859], [5.28, 3.165, 21.28], [5.278, 10.168, 21.288], [10.531, 6.669, 21.283], [2.508, 1.416, 23.039], [10.204, 4.921, 23.1], [2.862, 9.996, 19.02], [10.991, 6.556, 17.615], [9.06, 6.666, 22.676], [6.395, 1.418, 21.578], [10.202, 1.411, 23.095], [9.058, 3.166, 22.681], [6.79, 10.169, 17.176], [2.554, 3.169, 21.087], [4.467, 6.289, 16.751], [5.545, 1.435, 17.315], [7.81, 3.166, 21.095], [4.149, 10.295, 17.375], [10.53, 3.17, 21.291], [1.591, 1.37, 19.373], [2.897, 3.35, 19.015], [10.524, 10.166, 21.278], [7.763, 8.415, 23.045], [10.599, 4.522, 17.47], [2.554, 10.163, 21.086], [2.559, 6.665, 21.086], [7.898, 3.251, 19.018], [7.578, 6.708, 18.954], [4.949, 1.42, 23.099], [1.864, 6.463, 14.339], [3.806, 6.664, 22.674], [2.732, 7.372, 16.897], [3.162, 9.207, 16.034], [2.239, 6.772, 18.894], [6.491, 6.462, 17.232], [1.28, 4.881, 19.43], [1.634, 10.001, 17.321], [1.145, 4.92, 21.572], [7.463, 7.222, 14.083], [2.511, 8.418, 23.043], [1.776, 3.184, 17.439], [1.187, 8.541, 19.37], [9.058, 10.165, 22.675], [7.761, 1.42, 23.054], [10.474, 8.609, 17.355], [6.605, 8.406, 19.462], [4.951, 4.911, 23.094], [1.144, 8.419, 21.568], [6.393, 8.417, 21.575], [4.08, 2.122, 15.992], [4.86, 8.047, 15.684], [6.766, 4.906, 19.565], [1.124, 8.51, 15.191], [0.752, 1.095, 15.036], [3.021, 5.22, 15.475], [3.256, 10.307, 14.365], [4.818, 1.093, 14.152], [6.259, 9.956, 14.031], [3.701, 5.255, 18.396], [9.637, 10.48, 17.981], [5.366, 4.717, 15.874], [8.572, 5.056, 17.796], [1.253, 10.07, 13.722], [6.658, 9.997, 12.132], [11.08, 1.42, 17.585], [8.902, 8.528, 15.994], [8.898, 1.885, 14.355], [5.107, 0.863, 12.021], [4.001, 3.74, 15.348], [9.495, 7.656, 14.338], [7.032, 4.757, 16.608], [6.791, 8.796, 15.59], [2.179, 8.001, 12.849], [0.387, 3.118, 13.191], [7.847, 4.156, 15.221]]}, "run_times": ["melt and quench of 2 cells with the learned potential PET-MAD, 64 runs (164 atoms): 2,057 to 5,938 s each on 4 vCPUs (AMD EPYC, Intel Xeon).", "r²SCAN relaxation, 128 runs (164 atoms): 103 to 852 s each on 16 vCPUs (AMD EPYC, Intel Xeon).", "HSE06 single point, 4 runs (164 atoms): 403 to 654 s each on 16 vCPUs (AMD EPYC)."]}